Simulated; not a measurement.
{"formula": "LiLaNp2O8", "space_group": "Cmmm", "property": "relaxed structure and formation energy", "method": {"name": "r²SCAN", "program": "dft", "known_error": "On compounds of Pa to Cm in our tests, with or without rVV10, it missed over 50 measured formation enthalpies by 0.07 to 0.08 eV per atom and 147 volumes by 2.2% on average."}, "notes": ["A learned potential took the relaxation's first steps, and DFT finished it. No distortion of lower symmetry was looked for, except any that an order of spins or orbitals brings, so the crystal may be unstable against one.", "The values with spin–orbit coupling rest on a further run, with no atom moved and the spins started along c. All the others leave it out. With Pa to Cm we haven't tested the coupling's effect on the formation energy against measurement, and it can differ much between functionals and between programs.", "The hull is built from a list of measured and predicted phases of these elements, in the same method. Most of those were relaxed by a learned potential and then loosely by DFT, which in a few left the potential's cell as it was.", "In our tests the cohesive energies of Th to Cm missed by up to 1 eV per atom.", "A label such as O1 counts that element's sites, in the structure's order.", "The formation energy is relative to bcc Li, double hcp La, α-Np and O₂ molecules.", "Our list of phases has no other structure of this formula, so none was compared.", "A partly filled 5f shell has several states in r²SCAN, and a calculation can end in one that is up to 0.1 eV per atom above the lowest, with another gap and another ranking of the magnetic orders.", "The moments on neptunium are the spins alone, without the orbital moment, which opposes the spin and is usually as large or larger. The real moments on neptunium, and their order, may be quite different, or they may vanish.", "Neptunium has no stable isotope, so this crystal is radioactive.", "With spin–orbit coupling a gap in r²SCAN is usually too narrow, so it needn't be nearer the real one than the gap without.", "r²SCAN can choose the wrong magnetic order, or give one to a crystal that really has none."], "values": {"formation_energy_eV_per_atom": -3.074, "energy_above_hull_meV_per_atom": 55, "cohesive_energy_eV_per_atom": 6.15, "band_gap_eV": 1.53, "gap_is_direct": true, "least_direct_gap_eV": 1.53, "density_g_per_cm3": 7.03, "volume_Å3_per_atom": 14.73, "magnetic_order": "antiferromagnetic", "kind_of_order_is_decided_in_this_method": true, "net_moment_μB_per_formula_unit": 0.0, "formation_energy_with_spin_orbit_eV_per_atom": -3.115, "band_gap_with_spin_orbit_eV": 1.15, "dimensions_of_bonding": 3, "is_polar": false, "nearest_neighbours_Å": {"Np–O": 1.92, "Li–O": 2.23, "La–O": 2.4}, "neighbours": {"Li": "6 O (4 at 2.23 and 2 at 2.41 Å) [LiO₆ octahedron, angles 85 to 95°]", "La": "6 O at 2.40 Å [LaO₆ octahedron, angles 79 to 101°]", "Np": "6 O (2 at 1.92, 2 at 2.11 and 2 at 2.22 Å) [NpO₆ octahedron, uneven bonds, angles 71 to 108°]", "O1": "2 Np at 2.11 Å (106° apart) and 1 Li at 2.41 Å", "O2": "2 Np at 2.22 Å and 1 La at 2.40 Å", "O3": "1 Np at 1.92 Å, 1 Li at 2.23 Å and 1 La at 2.40 Å"}, "shortest_distances_of_other_pairs_Å": {"Np–Np": 3.37, "Li–La": 3.5, "Li–Np": 3.82, "La–Np": 3.88}, "lowest_mixture_of_other_formulas": [{"formula": "La2Np2O9", "space_group": "P-1", "share_of_atoms": 0.542, "formation_energy_eV_per_atom": -3.366, "structure_is_by_analogy": true}, {"formula": "Li2NpO4", "space_group": "Pnma", "share_of_atoms": 0.292, "formation_energy_eV_per_atom": -2.779, "structure_is_by_analogy": true}, {"formula": "NpO3", "space_group": "I4/mcm", "share_of_atoms": 0.167, "formation_energy_eV_per_atom": -2.971, "structure_is_by_analogy": true}], "energy_above_that_mixture_meV_per_atom": 55}, "structure": {"cell": {"a": 6.865, "b": 7.362, "c": 6.994}, "sites": [["Li", "2a", 0, 0, 0], ["La", "2d", 0, 0, 0.5], ["Np", "4l", 0, 0.5, 0.2409], ["O", "4i", 0, 0.3268, 0], ["O", "4j", 0, 0.3258, 0.5], ["O", "8o", 0.2208, 0, 0.2348]], "relaxed_in": "r²SCAN", "before_relaxation": {"source": "a calculated one from the Alexandria database", "space_group": "Cmmm", "cell": {"a": 6.95, "b": 7.445, "c": 7}, "sites": [["Li", "2a", 0, 0, 0], ["La", "2d", 0, 0, 0.5], ["Np", "4l", 0, 0.5, 0.2421], ["O", "4i", 0, 0.3289, 0], ["O", "4j", 0, 0.326, 0.5], ["O", "8o", 0.22, 0, 0.2368]]}}, "notes_on_the_results": {"notes": ["Through its 6 O, Li shares edges with 2 La, and corners with 8 Np. Through its 6 O, La shares edges with 2 Li, and corners with 8 Np. Through its 6 O, Np shares edges with 2 Np, and corners with 4 Li and 4 La.", "The band gap is direct, at Γ. The conduction bands are as low at the zone-boundary point k = (0, 1, 0), to within 0.01 eV. r²SCAN puts the filled 5f levels of neptunium too high and the empty ones too low, so the real gap may be much wider than r²SCAN's, as it was by 1.5 to 2 eV in our tests of three dioxides. Here k is in the reciprocal axes of the conventional cell."]}, "run_times": {"relaxation_and_ground_state": ["The learned potential PET-OMat, first guess at the structure, which DFT may not use (12 atoms): 10 s on 4 vCPUs (AMD EPYC).", "r²SCAN single point, 14 runs: from 13 s (12 atoms, 60 k-points, light settings) to 2.4 min (12 atoms, 216 k-points, spin-polarised) on 4 vCPUs (Intel Xeon), summing to 11 min.", "r²SCAN single point, 16 runs (spin-polarised): from 10 s (24 atoms, 32 k-points, light settings) to 31 s (24 atoms, 30 k-points, light settings) on 16 vCPUs, summing to 5.5 min.", "r²SCAN relaxation (12 atoms, 60 k-points, spin-polarised, 7 steps): 43 s on 16 vCPUs (Intel Xeon).", "r²SCAN single point with band energies, 2 runs (12 atoms, 216 k-points, spin-polarised): 46 s (bands at 8 k-points) and 48 s (bands at 79 k-points) on 16 vCPUs (Intel Xeon).", "r²SCAN single point with band energies (12 atoms, 32 k-points, bands at 11 k-points, spin-polarised): 44 s on 4 vCPUs (Intel Xeon).", "r²SCAN+SOC single point with band energies, 2 runs (12 atoms, 32 k-points): 82 s (bands at 11 k-points) and 4.6 min (with a search for the band edges over many further k-points) on 16 vCPUs (Intel Xeon).", "Together these used 4.5 vCPU-hours."]}}